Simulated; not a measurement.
{"defect": "C in place of Si (an antisite)", "place": "6.4 Å into the 4H-SiC from interface 2, the C face, (000-1), of 4H-SiC under nitrided SiO₂", "stack": "nitrided SiO₂ on the polar faces of 4H-SiC", "series": ["C on the Si site of 4H-SiC in a stack of nitrided SiO₂ on the polar faces of 4H-SiC, by its depth at interface 2, the C face, (000-1), of 4H-SiC under nitrided SiO₂"], "model": "The clean cell has 283 atoms and is 11.1 × 11.1 Å in the plane. It repeats 15 Å of 4H-SiC and 12 Å of amorphous SiO₂, with no vacuum. In the plane the 4H-SiC has r²SCAN's lattice constant (a = 3.078 Å). The film is one small, fully bonded network of about 2.3 g/cm³, which stands in for the glass. It has five N atoms near interface 1, but its band edges and permittivity are taken as the pure oxide's. Interface 1 has six Si–O and five Si–N bonds to the film, with one C adatom on three Si. Interface 2 has three C–Si and three C–O bonds to the film, with eight threefold N atoms in place of C. The cell is one of 48 networks that were annealed by switching bonds under a model of springs, with three H atoms on chosen sorts of site. The learned potential PET-MAD relaxed the lowest, and r²SCAN chose among eight for a low energy, a clean gap, a small field in the channel and a usual density. The cell was aged until 47 anneals and pushes with PET-MAD proposed nothing that r²SCAN put 0.01 eV lower. r²SCAN then relaxed its atoms and its period. A real interface has many local structures, and this is only one.", "method": "Plane-wave PAW DFT in our DFT code, with waves that fade out about a cutoff of 510 eV and end at 561, the one k-point (¼, ¼, ¼) and 0.01 eV of Gaussian smearing. The meta-GGA r²SCAN and the screened hybrid HSE06 each relaxed all the atoms, at a fixed lattice. The learned potential PET-MAD, which knows no charge, relaxed 50 starts near this site and proposed 12 forms. Rough neutral single points, and then the relaxed states' orbitals, suggested which charges could be stable with the Fermi level between about -0.3 and 3.4 eV on HSE06's scale below. No charge past ±4 was tried, nor past ±2 in a cell that differs from the clean one only by an O atom or an added H. r²SCAN relaxed the likeliest forms, and some that were built by rule, with the charge +2, +1, 0, −1 or −2. In each charge that it held, it also relaxed any new form among the lowest two that another learned potential found from those forms and 32 or more distortions. That search had two rounds, whose starts and forms are counted together, repeats included. The second had more and other distortions, and handed up to twice as many forms to r²SCAN. HSE06 relaxed the lowest of them and further starts, with the charge +1, 0 or −1. Each charge's lowest state was then solved again, in every functional, with a free spin and a search for lower electronic states. A charge counts only if it stays at the defect. Its periodic images are removed by this study's own solution of Komsa and Pasquarello's model, with a Gaussian charge and a fitted dipole between layers of calculated permittivity, lined up at the far atoms. As a check, HSE06 relaxed each state again in a cell of twice the area, without that search. A layer's band edges are calculated apart, in the same functional on a k-mesh, and lined up by the potential at its inner atoms. They are the bulk material's, and lack a thin layer's confinement, though a monolayer's are those of the lone sheet. A crystal's have r²SCAN's shift from spin–orbit coupling, which nothing else has, and a glass's lie in the tails of its bands. No energy has vibrations or temperature.", "known_errors": "Against 10 measured levels of dangling bonds at Si and SiC under SiO₂, HSE06 was 0.58 eV off on average (28% of the gap). That failed our check, as it did no better between like cases than predicting no change. On Si its +1/0 levels were on average 0.31 eV too low (28%), and its 0/−1 levels 0.13 eV too high (12%). On SiC those of a C adatom over a second-layer C, which may not be the measured centre, were 2.01 eV too high (62%). On the hollow site, which was tried afterwards, its +1/0 level was 0.43 eV too low (13%), and its 0/−1 level 0.92 eV too high (28%). Against 46 measured levels of main-group defects in bulk crystals, placed in the middle of such stacks' channels, HSE06 gave a value for 43, and was 0.13 eV off on average (7% of the gap). That missed our marks, but beat predicting no change between like cases. Against 24 measured levels of transition metals placed likewise, HSE06 was 0.18 eV off on average (13% of the gap). That passed our check. Against 9 measured levels in insulators, which are less surely assigned, HSE06 gave a value for 7, and was 0.54 eV off on average (8% of the insulator's calculated gap), mostly too low. That missed our marks, but beat predicting no change between like cases. Against 36 measured valence offsets at insulators, HSE06 was 0.73 eV off on average (36% of their size), mostly too low. That missed our marks, but beat predicting no change between like cases. HSE06's isotropic hyperfine couplings were a median of 22% from 9 measured ones. That missed our marks, but beat predicting no change between like cases. A 4×4 k-mesh moved r²SCAN's formation energies of seven defects by up to 0.03 eV (about 1%) in a stack on Si that is 12 Å wide, and a Si vacancy's by 0.18 eV (about 5%) in one of 11 Å. The search for forms had one round unless the method says two, and it can miss a lower one, above all in a glass. After one round, a harder search put some charge over 0.1 eV lower in r²SCAN in 18 of 70 random defects, by 0.55 eV on average (19% of those formation energies) and up to 1.3. After two, a third round did so in 8 of 50 others, by 0.47 eV on average (23% of those formation energies) and up to 1.0. A state with fewer than two unpaired electrons had our DFT code's light search for lower electronic states, and its standard one lowered none of 180 such states. In 139 defects, VASP's r²SCAN levels on the same structures differed by 0.02 eV on average (0.8% of the first layer's HSE06 gap).", "notes": ["None of the other charges that were tried gave HSE06 a deep level in that range. This cell can't show a shallow level."], "conventions": "Edges, levels and orbitals count from each functional's own valence edge of 4H-SiC, where that layer comes nearest to the defect. A formation energy has the Fermi level there, and exchanges atoms with graphite and Si. A solid element has its r²SCAN structure, a dense k-mesh, and no spin unless it's Cr, Mn, Fe, Co or Ni. Atoms keep their numbers in the clean stack. The near atoms' places count from the defect's centre, with z across the layers. Each is at its periodic image nearest that, so a bond may cross the cell's edge. An IAO charge is an atom's charge in our DFT code's intrinsic atomic orbitals.", "the_site_in_the_clean_stack_in_HSE06": {"atoms": [{"atom": "Si90", "bonds_angstrom": ["C 1.877", "C 1.883", "C 1.887", "C 1.892"], "bond_angles_degrees": [108.9, 109.2, 109.3, 109.5, 109.6, 110.2], "iao_charge": 1.07}]}, "band_edges_eV": {"HSE06": {"4H-SiC": {"valence": 0.0, "conduction": 3.13}, "amorphous SiO₂": {"valence": -2.35, "conduction": 5.13}}, "HISS": {"4H-SiC": {"valence": 0.0, "conduction": 3.67}, "amorphous SiO₂": {"valence": -2.69, "conduction": 5.85}}, "TASK": {"4H-SiC": {"valence": 0.0, "conduction": 2.96}, "amorphous SiO₂": {"valence": -2.18, "conduction": 6.31}}, "r²SCAN": {"4H-SiC": {"valence": 0.0, "conduction": 2.6}, "amorphous SiO₂": {"valence": -1.91, "conduction": 4.45}}, "G₀W₀ from HSE06, in the bulk crystal, on HSE06's scale, with no like correction to the defect's levels": {"known_error": "G₀W₀'s edges aren't shown to be better than the hybrids'. It has no vertex terms or vibrations, its gap of Si is 1.41 eV, or 26% over the 1.12 measured at room temperature, and a start from r²SCAN made seven crystals' gaps 6 to 15% narrower.", "4H-SiC": {"valence": -0.68, "conduction": 3.01}}}, "lowest held charges as the Fermi level rises through the gap of 4H-SiC": {"HSE06": ["0"], "HISS": ["0"], "TASK": ["0"], "r²SCAN": ["0"]}, "U = E(q+1) + E(q−1) − 2E(q), in eV, by q": {"0": {"r²SCAN": 3.93}}, "charge_states": [{"charge": "0", "formation_energy_eV": {"HSE06": 3.84, "HISS": 4.19, "r²SCAN": 3.89}, "in_HSE06": {"net_spin_moment_mu_B": 0, "atoms": [{"atom": "C284", "bonds_angstrom": {"C74": 1.652, "C67": 1.661, "C75": 1.665, "C105": 1.672}, "bond_angles_degrees": [108.8, 109.3, 109.3, 109.4, 109.7, 110.2], "iao_charge": 0.1}], "new_bonds_angstrom": {"C67–C284": 1.66, "C74–C284": 1.65, "C75–C284": 1.67, "C105–C284": 1.67}, "largest_move_of_a_host_atom_angstrom": {"within 5 Å": 0.23, "beyond": 0.03}, "included_correction_for_periodic_images_eV": 0.0, "near_atoms_angstrom": {"C284": [0.0, 0.0, 0.0], "C74": [-0.38, -1.51, -0.55], "C67": [1.5, 0.43, -0.56], "C75": [-1.13, 1.08, -0.58], "C105": [0.0, 0.0, 1.67], "Si59": [-0.42, -1.67, -2.46], "Si84": [-0.82, 2.9, -0.01], "Si78": [0.85, -2.9, 0.0], "Si76": [2.09, 2.18, -0.01], "Si120": [-1.68, -0.48, 2.46], "Si81": [2.93, -0.74, 0.02], "Si88": [-2.11, -2.16, 0.01], "Si106": [0.43, 1.71, 2.46], "Si89": [-2.94, 0.72, 0.0], "Si52": [1.66, 0.47, -2.49], "Si109": [1.26, -1.22, 2.48], "Si60": [-1.25, 1.2, -2.52]}}, "change of HSE06's formation energy in a cell of twice the area, eV": -0.01}], "to_add_to_HSE06's_formation_energies_eV": {"with Si from 4H-SiC that is in equilibrium with the element C": -0.55, "with C from 4H-SiC that is in equilibrium with the element Si": 0.55}, "HSE06's levels beyond that range, without the electronic search, eV": {"+1/0": -0.46, "0/−1": 3.89}, "charges_tried_and_not_held": {"r²SCAN": {"+2": "a hole lay in the stack's own filled states, wholly or in part"}}, "agreement_of_the_functionals": {"formation_energies_of_one_sign": "1 of 1"}, "run_times": ["r²SCAN relaxation in our DFT code, 13 runs (283 atoms): 42 to 208 s each on 16 vCPUs (AMD EPYC, AMD EPYC 9755, Intel Xeon 6975P-C).", "search of the defect's forms with the learned potential PET-MAD, 2 runs (283 atoms): 286 to 409 s each on 16 vCPUs (Intel Xeon).", "r²SCAN single point with a search for lower states in our DFT code (283 atoms): 96 s on 16 vCPUs (AMD EPYC).", "r²SCAN rough single points on the proposed forms in our DFT code, 2 runs (283 atoms): 92 to 107 s each on 16 vCPUs (Intel Xeon, Intel Xeon 6975P-C).", "relaxations with a learned potential, and not DFT, 6 runs (283 atoms): 3 to 11 s each on one shared H100.", "r²SCAN relaxation in our DFT code, 13 runs (283 atoms): 11 to 20 s each on one H100.", "r²SCAN single point with a search for lower states in our DFT code, 3 runs (283 atoms): 11 to 13 s each on one H100.", "HSE06 relaxation in our DFT code (283 atoms): 272 s on 16 vCPUs (AMD EPYC).", "HSE06 single point with a search for lower states in our DFT code, 2 runs (283 atoms): 30 to 34 s each on one H100.", "HSE06 relaxation in our DFT code, 4 runs (283 to 566 atoms): 16 to 35 s each on one H100.", "HISS single point with a search for lower states in our DFT code (283 atoms): 47 s on one H100.", "HISS single point with a search for lower states in our DFT code (283 atoms): 56 s on one H200.", "TASK single point with a search for lower states in our DFT code (283 atoms): 11 s on one H100.", "TASK single point with a search for lower states in our DFT code (283 atoms): 86 s on 16 vCPUs (AMD EPYC).", "HSE06 relaxation in our DFT code (566 atoms): 36 s on one H200."]}